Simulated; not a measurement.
{"property": "XPS core-level shifts at a defect", "host": "wurtzite GaN", "formula": "GaN", "space_group": "P6_3mc", "defect": "Li on a site of Ga next to Si on a site of Ga", "symbol": "Li_Ga–Si_Ga(-1)", "charge": -1, "series": ["Core-level shifts of Li in wurtzite GaN", "Core-level shifts of Si in wurtzite GaN", "Core-level shifts of the host's atoms around a guest on a site of Ga next to Si on a site of Ga in wurtzite GaN"], "method": "Every value is calculated by DFT, and not measured, in the plane-wave PAW program VASP 6.6.1. The cell has 156 sites, on a lattice from r²SCAN in our DFT code, with one mean-value k-point, a cutoff of 410 eV, a finer grid for the density than usual and the PAW files Ga_d_GW, Li_GW, N and Si_GW. The start is the lowest state of this charge in an earlier search of many sites, shapes and spins, in r²SCAN and HSE06. Its relaxation is in the meta-GGA r²SCAN, as a closed shell. That state's bonds, charges and core levels are used to choose at most three atoms, within 5.5 Å of the defect. On that structure, r²SCAN, the screened hybrid HSE06 and the GGA PBEsol give each one's binding energy as the difference of two total energies (ΔSCF), without and with a whole core hole. Its electron leaves the cell, the valence electrons relax, and the atoms and the other core electrons are held. The hole has no spin, and there is no spin–orbit coupling. Such an energy holds a constant of the PAW file, so only its shift is given, from a reference in the same supercell. Our own code aligns each cell with the perfect one by its far atoms' core levels, and takes out the potential of a charged defect's images, as Kumagai and Oba's point charges (Phys. Rev. B 89, 195205) in the crystal's calculated static permittivity. Bader charges are from critic2, with the smooth valence density summed in the whole density's basins, so they can differ from all-electron ones. The warm-ups start from neutral atoms' density, which in a charged cell draws a harmless warning from VASP's mixer (BRMIX).", "definitions": "A positive shift is to a higher binding energy. It's that between two peaks of one sample, with one Fermi level, in the limit of few defects. A defect that moves the Fermi level also moves all the peaks together, which isn't counted. A charged defect's own potential is counted, with no screening by free carriers or by a nearby defect of the other sign. The initial-state part is from the Kohn–Sham core level in the ground state, and the screening part is the rest, which is negative where the electrons screen the hole better than at the reference. The final state is the one that an SCF with a closed shell reached, and there are no satellites, widths or intensities. Few atoms lie beside a dilute defect, so a shift doesn't show that its peak could be seen. A small v is a vacancy.", "lab_check": "This method missed its lab check, whose mark was a mean miss of 25%. On 36 shifts of a host's atom with one or two known bonds changed, r²SCAN's mean miss was 0.63 eV, or 56% of the measured shifts' mean size (59% in HSE06 and 52% in PBEsol). Of the 34 that were measured at 0.3 eV or more, it gave 33 the right sign and 1 almost no shift, but it gave the smaller shift of Si–H in silicon the wrong sign. All are lines of O, C, Si, Ge or As, so no metal's line was checked, and none was measured at a lone defect in a bulk crystal. They are of the same bond at a surface, at an interface or in a film, where its strain, screening and charge differ. Our shift was too large in 13 of the 14 where our defect was charged (mostly O–H), and too small in 15 of the 22 where it was neutral. On 6 shifts between two forms of a guest, mostly in heavily doped or implanted samples, r²SCAN's mean miss was 2.55 eV (89%), with every sign right. Most of that miss is from two shifts in SiO₂ between forms of opposite charge, which it made about 2.5 times too large.", "known_error": "In our tests in r²SCAN, a cell about twice as large moved 35 shifts at 16 charged defects by a mean 0.02 eV (1.5% of their mean size) and at most 0.08, and 12 shifts at 6 neutral ones by a mean 0.04 eV (6%) and at most 0.15, at a deep defect in silicon. A cutoff of 600 eV with harder PAW files for the light elements moved 20 shifts by a mean 0.01 eV (0.7%). Like atoms' core levels in the perfect cells differ by up to 0.04 eV, and mostly by under 0.01, so a shift of under 0.1 eV means little. Searching 61 defects again, with three times the random moves, found a lower state at 7 of their 183 stable charges (4%).", "notes": ["In our tests on a few gas molecules, the frozen core of this PAW file for Si made Si 2p shifts about 10% larger than all-electron ΔSCF's in PySCF with bonds to F or Cl, and about 20% with bonds to O."], "lines": [{"line": "Li 1s", "atom": "Li1", "which": "the defect's own Li", "neighbours_in_r²SCAN": "4 N at 2.01 to 2.13 Å", "Bader_charge_in_r²SCAN_e": 0.84, "against": "the line of Li_Ga(-2) in the same crystal", "shift_eV": {"r²SCAN": 0.62, "HSE06": 0.64, "PBEsol": 0.61}, "agreement_between_methods": "The three methods agree on the sign. They span 0.03 eV, or 5% of their mean size.", "parts_in_r²SCAN_eV": {"initial_state": 0.59, "screening": 0.03}, "alignment_and_images_included_in_r²SCAN_eV": 0.35, "reference_sites_in_r²SCAN": [{"neighbours": "4 N at 2.03 to 2.04 Å", "Bader_charge_e": 0.83}]}, {"line": "Si 2p", "atom": "Si2", "which": "the defect's own Si", "neighbours_in_r²SCAN": "4 N at 1.72 to 1.80 Å", "Bader_charge_in_r²SCAN_e": 3.04, "against": "the line of Si_Ga(+1) in the same crystal", "shift_eV": {"r²SCAN": -1.01, "HSE06": -1.03, "PBEsol": -0.99}, "agreement_between_methods": "The three methods agree on the sign. They span 0.04 eV, or 4% of their mean size.", "parts_in_r²SCAN_eV": {"initial_state": -1.03, "screening": 0.02}, "alignment_and_images_included_in_r²SCAN_eV": -0.73, "reference_sites_in_r²SCAN": [{"neighbours": "4 N at 1.78 to 1.79 Å", "Bader_charge_e": 3.04}]}, {"line": "N 1s", "atom": "N3", "which": "the N whose bonds the defect changes most, or one of several such, which is on or near a site of its own, 1.7 Å from the nearest part of the defect", "neighbours_in_r²SCAN": "1 Si at 1.72 Å, 2 Ga at 1.93 Å and 1 Li at 2.13 Å", "Bader_charge_in_r²SCAN_e": -1.93, "against": "the line of N in the perfect crystal", "shift_eV": {"r²SCAN": -0.77, "HSE06": -0.81, "PBEsol": -0.78}, "agreement_between_methods": "The three methods agree on the sign. They span 0.04 eV, or 5% of their mean size.", "parts_in_r²SCAN_eV": {"initial_state": -1.06, "screening": 0.29}, "alignment_and_images_included_in_r²SCAN_eV": -0.4, "reference_sites_in_r²SCAN": [{"neighbours": "4 Ga at 1.95 Å", "Bader_charge_e": -1.61}]}], "structure_in_r²SCAN": {"shape": "One Li lies on a 4-fold site of Ga, with 4 N at 2.01 to 2.13 Å. One Si lies on a 4-fold site of Ga, with 4 N at 1.72 to 1.80 Å. Those two atoms are 3.16 Å apart.", "largest_force_eV_per_Å": 0.02, "triplet_above_the_closed_shell_at_this_structure_and_k_point_eV": 3.0, "nearest_and_most_shifted_atoms": {"columns": "atom, x, y and z (Å from the defect's middle), Bader charge (e), and initial-state shift (eV; Ga 2p, Li 1s, N 1s and Si 2p) from its own site in the perfect crystal, or for one of the defect's own atoms from its reference", "rows": ["Li1 0.807 0.466 1.275 +0.84 +0.59", "Si2 -0.807 -0.465 -1.274 +3.04 -1.03", "N3 -0.893 -0.515 0.440 -1.93 -1.06", "N4 0.648 0.375 -1.888 -1.85 -0.05", "N5 -2.256 0.387 -1.909 -1.85 +0.08", "N6 -0.791 -2.147 -1.908 -1.85 +0.09", "N7 2.454 -0.496 0.641 -1.65 -1.49", "N8 0.799 2.374 0.641 -1.65 -1.49", "N9 0.798 0.461 3.308 -1.65 -1.46", "Ga10 2.366 -0.472 -1.236 +1.60 -0.44", "Ga11 -2.345 0.452 1.257 +1.62 -0.37", "Ga12 -0.781 -2.256 1.258 +1.62 -0.37", "Ga13 0.775 2.288 -1.236 +1.60 -0.44", "Ga14 3.951 0.446 1.289 +1.61 -0.66", "Ga15 2.366 3.197 1.290 +1.61 -0.67", "Ga16 -2.380 -3.191 -1.280 +1.61 -0.03", "Ga17 2.362 -0.438 3.861 +1.61 -0.65", "Ga18 0.802 2.266 3.861 +1.61 -0.65"]}, "references": {"Li_Ga(-2)": "One Li lies on a 4-fold site of Ga, with 4 N at 2.03 to 2.04 Å.", "Si_Ga(+1)": "One Si lies on a 4-fold site of Ga, with 4 N at 1.78 to 1.79 Å."}, "primitive_cell_Å": ["3.1839 0.0000 0.0000", "-1.5920 2.7574 0.0000", "0.0000 0.0000 5.1846"], "supercell_matrix": [[3, -1, 1], [-2, -3, 2], [1, -2, -2]], "nearest_image_Å": 12.6}, "run_times": ["r²SCAN relaxation in VASP, with core levels and a triplet's single point, 3 runs (156 atoms): 995 to 1,297 s each on 16 vCPUs (AMD EPYC, Intel Xeon).", "r²SCAN relaxation of the perfect cell in VASP, with core levels (156 atoms): 701 s on 16 vCPUs (AMD EPYC).", "r²SCAN single point in VASP, and its Bader charges in critic2, 4 runs (156 atoms): 462 to 705 s each on 16 vCPUs (AMD EPYC, Intel Xeon).", "r²SCAN single points without a core hole and with each, in VASP, from a semilocal warm-up, 4 runs (156 atoms): 641 to 1,703 s each on 16 vCPUs (AMD EPYC).", "HSE06 single point without a core hole, in VASP, from a semilocal warm-up, 4 runs (156 atoms): 1,965 to 3,015 s each on 16 vCPUs (AMD EPYC).", "HSE06 single point with a core hole, in VASP, from a semilocal warm-up, 6 runs (156 atoms): 1,726 to 2,802 s each on 16 vCPUs (AMD EPYC, Intel Xeon).", "PBEsol single points without a core hole and with each, in VASP, from a semilocal warm-up, 4 runs (156 atoms): 357 to 1,107 s each on 16 vCPUs (AMD EPYC).", "PBEsol single point without a core hole, in VASP, from a semilocal warm-up (156 atoms): 181 s on 16 vCPUs (Intel Xeon)."]}